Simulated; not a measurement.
{"formula": "Cu2AuAlSe4", "space_group": "I-42m", "property": "orbital make-up of the electronic states", "method": {"name": "r²SCAN, with Löwdin's projections of the states", "program": "our DFT code", "known_error": "In our tests on 61 crystals, our DFT code and VASP agreed within 0.05 eV on a centre and 1 point on a share nine times in ten, but another choice of orbitals often changes a share by 10 to 60% of itself, and typically moves a centre by 0.1 eV, or by 0.3 for an early metal's d and 0.7 for a metal's p."}, "notes": ["Our DFT code projects the states on free atoms' orbitals, made orthogonal by Löwdin's method, and our own script averages over energy, so counts and shares are approximate.", "A shell's centre is the mean energy of the middle 80% of its filled states, over all its element's atoms, and its marks are the means around their 10% and 90% points. Its count includes its share of the bonds, so a formally empty shell has one too.", "Energies are from the Fermi level, and states are counted down to −12 eV, or −17 for Al 3p and Se 4p. A shell may have gaps between its marks, so its centre is a mean and needn't be a level. Weight in a distant band can pull a mark far out, and the centre too.", "Densities of states are of both spins, and are converged to about 5%, except beside narrow peaks and in dips. Those at the Fermi level are averaged over about 0.1 eV, so beside a steep edge they take in its tail.", "The rest of the states lies in shells that aren't named, such as most elements' outer s, or in no orbital, as between the atoms. Most metals' empty p shells aren't projected on, so their neighbours' counts and shares take in part of that weight.", "These states are calculated without spin–orbit coupling, which would split Au 5d and Se 4p."], "structure": {"cell": {"a": 5.673, "c": 11.023}, "sites": [["Cu", "4d", 0, 0.5, 0.25], ["Au", "2a", 0, 0, 0], ["Al", "2b", 0, 0, 0.5], ["Se", "8i", 0.2377, 0.2377, 0.3677]], "relaxed_in": "r²SCAN", "starting_structure": "a calculated one from the Alexandria database"}, "values": {"filled_shells": {"Cu 3d": {"electrons_per_atom": 9.6, "centre_eV": -2.29, "lower_mark_eV": -3.8, "upper_mark_eV": -1.0}, "Au 5d": {"electrons_per_atom": 9.6, "centre_eV": -3.71, "lower_mark_eV": -5.1, "upper_mark_eV": -1.4}, "Al 3p": {"electrons_per_atom": 1.7, "centre_eV": null, "lower_mark_eV": null, "upper_mark_eV": -1.3}, "Se 4p": {"electrons_per_atom": 4.7, "centre_eV": -3.39, "lower_mark_eV": -5.5, "upper_mark_eV": -0.6}}, "states_at_the_fermi_level_per_eV_per_atom": 0.76, "mean_states_per_eV_per_atom_in_ranges_from_the_fermi_level": {"−1.5 to 0 eV": 0.87, "−0.3 to 0 eV": 0.57, "0 to 0.3 eV": 0.64, "0 to 1.5 eV": 0.16}, "shares_at_the_fermi_level_percent": {"Se 4p": 60, "Cu 3d": 23, "Au 5d": 11, "Al 3p": 1, "the rest": 4}, "states_at_the_fermi_level_per_eV_per_atom_of_its_element": {"Cu 3d": 0.71, "Au 5d": 0.69, "Al 3p": 0.071, "Se 4p": 0.91}}, "ground_state": {"method": "r²SCAN", "program": "our DFT code", "energy_above_hull_meV_per_atom": 79, "magnetic_order": "none"}, "notes_on_the_results": {"notes": ["Part of Al 3p lies far down, among the s bands, which pull its lower mark down to −13.6 eV, and can pull its centre too, which comes out at −6.44 eV, so neither is given as a value.", "Within 1.5 eV of the Fermi level the density of states, per eV and atom and averaged over about 0.1 eV, is highest (1.28) at −1.30 eV. It stays above half of that from −2.63 to −0.38 eV, which reaches beyond those 1.5 eV. Within 1.5 eV of the Fermi level it is lowest (0.000) at +1.25 eV."]}, "run_times": {"this_property": ["Our DFT code, r²SCAN single point with density of states (8 atoms, 7×7×7 k-mesh, 13×13×13 k-mesh for the density of states): 33 s on 16 vCPUs (AMD EPYC)."]}}